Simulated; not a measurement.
{"formula": "SrMoF6", "space_group": "P-1", "property": "relaxed structure and formation energy", "method": {"name": "r²SCAN+U (U = 2.7 eV on Mo)", "program": "dft", "known_error": "On oxides and halides with a U in our tests, it missed measured formation enthalpies by 0.03 eV per atom and volumes by 1% on average. Its competing phases and elements may have used any of our builds. Put on one zero, their energies agreed within 0.13 meV per atom in nine of ten, but about one magnetic run in fifty ended in another state."}, "notes": ["A learned potential took the relaxation's first steps, and DFT finished it. No distortion of lower symmetry was looked for, except any that an order of spins or orbitals brings, so the crystal may be unstable against one.", "The hull is built from a list of measured and predicted phases of these elements, in the same method. Most of those were relaxed by a learned potential and then loosely by DFT, which in a few left the potential's cell as it was.", "The energies of the metals with a U, and of O₂, F₂ and Cl₂, each have a shift that is fitted to measured formation enthalpies.", "In our tests on fluorides of Cr and Co, the method favoured the metal's higher valence by about 0.2 eV per metal atom, which bears on the energy above the hull.", "A label such as F1 counts that element's sites, in the structure's order.", "The formation energy is relative to fcc Sr (ferromagnetic in r²SCAN, unlike the real metal; the moments lower that metal by about 8 meV per Sr atom), Mo's fitted energy and F₂'s fitted energy.", "Its gap is called direct or indirect in the zone of the magnetic cell, which is twice as large as the crystal's primitive cell and folds its bands.", "The gap in r²SCAN+U may be too narrow, but a U on Mo or W can also open a gap in a crystal that is really a metal.", "r²SCAN+U can choose the wrong magnetic order, or give one to a crystal that really has none.", "With a U, an order of the d orbitals can distort a crystal far more than it really does."], "caution": "Some of these results are doubtful; see the notes after them.", "values": {"formation_energy_eV_per_atom": -3.323, "energy_above_hull_meV_per_atom": 0, "band_gap_eV": 2.14, "gap_is_direct": false, "least_direct_gap_eV": 2.15, "density_g_per_cm3": 4.71, "volume_Å3_per_atom": 13.11, "magnetic_order": "antiferromagnetic", "kind_of_order_is_decided_in_this_method": true, "net_moment_μB_per_formula_unit": 0.0, "dimensions_of_bonding": 3, "is_polar": false, "nearest_neighbours_Å": {"Mo–F": 1.94, "Sr–F": 2.65}, "neighbours": {"Sr": "12 F at 2.65 to 2.85 Å [SrF₁₂ cuboctahedron]", "Mo": "6 F (4 at 1.94 and 2 at 2.02 Å) [MoF₆ octahedron, angles 82 to 98°]", "F1": "1 Mo at 1.94 Å and 2 Sr at 2.69 and 2.84 Å", "F2": "1 Mo at 1.94 Å and 2 Sr at 2.67 and 2.85 Å", "F3": "1 Mo at 2.02 Å and 2 Sr at 2.65 Å"}, "shortest_distances_of_other_pairs_Å": {"Sr–Mo": 3.58}, "lowest_mixture_of_other_formulas": [{"formula": "SrMoF7", "space_group": "P2_1", "share_of_atoms": 0.562, "formation_energy_eV_per_atom": -3.216, "structure_is_by_analogy": true}, {"formula": "MoF3", "space_group": "R-3c", "share_of_atoms": 0.25, "formation_energy_eV_per_atom": -2.795, "structure_is_from": "the Materials Project"}, {"formula": "SrF2", "space_group": "Fm-3m", "share_of_atoms": 0.188, "formation_energy_eV_per_atom": -4.254, "structure_is_from": "the Materials Project"}], "energy_above_that_mixture_meV_per_atom": -17}, "structure": {"cell": {"a": 4.583, "b": 4.828, "c": 4.863, "alpha": 96.38, "beta": 97, "gamma": 97.85}, "sites": [["Sr", "1a", 0, 0, 0], ["Mo", "1h", 0.5, 0.5, 0.5], ["F", "2i", 0.1519, 0.5666, 0.2608], ["F", "2i", 0.2615, 0.1578, 0.5692], ["F", "2i", 0.4443, 0.7484, 0.8455]], "relaxed_in": "r²SCAN+U (U = 2.7 eV on Mo)", "before_relaxation": {"source": "a guess, made by putting other elements into another crystal's structure, and relaxing or resizing it with learned potentials", "space_group": "R-3m", "cell": {"a": 7.201, "c": 7.128}, "sites": [["Sr", "3a", 0, 0, 0], ["Mo", "3b", 0, 0, 0.5], ["F", "18h", 0.1219, 0.8781, 0.6724]]}}, "notes_on_the_results": {"notes": ["The lowest orders that were compared lie within 1 meV per magnetic atom of each other, so in this method the crystal would order only below about 10 K, if at all, unless other pairs of spins couple more strongly.", "The crystal's relaxation began in space group R-3m with 8 atoms in the primitive cell, and didn't keep that symmetry.", "Through its 12 F, Sr shares faces with 2 Mo, edges with 6 Sr, and corners with 6 Mo. Through its 6 F, Mo shares faces with 2 Sr, and corners with 6 Sr.", "Another structure of this formula, one built by analogy with a form of SrCrF₆, in space group C2/m, lies 9 meV per atom above the crystal.", "Occupations of the d shells' natural orbitals, out of 1 for each spin, with U = 2.7 eV on Mo: Mo, majority 0.98 × 2, 0.31, 0.28, 0.22 and minority 0.28, 0.26, 0.18, 0.14 × 2.", "The electrons with a U may settle in several states, and this is the lowest that a search found in this cell. The orbitals with a U have less symmetry than the starting structure, and the atoms were free to follow."]}, "run_times": {"relaxation_and_ground_state": ["The learned potential PET-MAD, first guess at the structure, which DFT may not use (8 atoms): 12 s on 4 vCPUs (AMD EPYC).", "r²SCAN+U single point (8 atoms, 100 k-points, spin-polarised): 10 s on 4 vCPUs (Intel Xeon).", "r²SCAN+U search for the lowest filling of the orbitals, 3 runs (spin-polarised, light settings): from 16 s (16 atoms, 12 k-points) to 75 s (8 atoms, 3×3×3 k-mesh) on 4 vCPUs (Intel Xeon), summing to 2.4 min.", "r²SCAN+U single point, 23 runs: from 7 s (8 atoms, 60 k-points, light settings) to 35 s (8 atoms, 96 k-points, spin-polarised) on 4 vCPUs (Intel Xeon), summing to 7.0 min.", "r²SCAN+U single point (16 atoms, 192 k-points, spin-polarised): 16 s on 16 vCPUs (Intel Xeon).", "r²SCAN+U relaxation (8 atoms, 100 k-points, spin-polarised, 13 steps): 65 s on 4 vCPUs (Intel Xeon).", "r²SCAN+U relaxation, 4 runs (8 atoms, spin-polarised): from 12 s (80 k-points, 6 steps) to 33 s (96 k-points, 14 steps) on 16 vCPUs (Intel Xeon), summing to 96 s.", "r²SCAN+U single point with band energies, 2 runs (16 atoms, 192 k-points, spin-polarised): 15 s (bands at 67 k-points) and 51 s (bands at 175 k-points) on 16 vCPUs.", "Together these used 91 vCPU-minutes."]}}